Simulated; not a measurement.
{"formula": "HfZn", "space_group": "Pm-3m", "property": "relaxed structure and formation energy", "method": {"name": "r²SCAN", "program": "dft", "known_error": "On alloys and other crystals with few anions or none in our tests, it missed measured formation enthalpies by 0.05 eV per atom and volumes by 1.5% on average. Its competing phases and elements may have used any of our builds. Put on one zero, their energies agreed within 0.13 meV per atom in nine of ten, but about one magnetic run in fifty ended in another state."}, "notes": ["A learned potential took the relaxation's first steps, and DFT finished it. No distortion of lower symmetry was looked for, except any that an order of spins or orbitals brings, so the crystal may be unstable against one.", "The values with spin–orbit coupling rest on a further run, with no atom moved. All the others leave it out.", "The hull is built from a list of measured and predicted phases of these elements, in the same method. Most of those were relaxed by a learned potential and then loosely by DFT, which in a few left the potential's cell as it was.", "In our tests the cohesive energies of 22 transition metals missed by 0.4 eV per atom on average, and a compound carries its elements' errors in proportion.", "The states at the Fermi level are averaged over about 0.1 eV.", "The formation energy is relative to hcp Hf and hcp Zn.", "The relaxed crystal is itself among the listed phases, one from the Materials Project."], "values": {"formation_energy_eV_per_atom": -0.235, "energy_above_hull_meV_per_atom": 11, "cohesive_energy_eV_per_atom": 4.15, "band_gap_eV": 0.0, "states_at_fermi_level_per_eV_per_atom": 0.23, "unenhanced_sommerfeld_coefficient_mJ_per_K2_per_mol_of_atoms": 0.55, "density_g_per_cm3": 11.48, "volume_Å3_per_atom": 17.63, "magnetic_order": "none", "formation_energy_with_spin_orbit_eV_per_atom": -0.237, "band_gap_with_spin_orbit_eV": 0.0, "states_at_fermi_level_with_spin_orbit_per_eV_per_atom": 0.23, "dimensions_of_bonding": 3, "is_polar": false, "nearest_neighbours_Å": {"Hf–Zn": 2.84}, "neighbours": {"Hf": "8 Zn at 2.84 Å and 6 Hf at 3.28 Å", "Zn": "8 Hf at 2.84 Å and 6 Zn at 3.28 Å"}, "lowest_mixture_of_other_formulas": [{"formula": "Hf6Zn7", "space_group": "R-3m", "share_of_atoms": 0.812, "formation_energy_eV_per_atom": -0.256, "structure_is_from": "OQMD"}, {"formula": "Hf2Zn", "space_group": "I4/mmm", "share_of_atoms": 0.188, "formation_energy_eV_per_atom": -0.202, "structure_is_from": "the Materials Project"}], "energy_above_that_mixture_meV_per_atom": 11}, "structure": {"cell": {"a": 3.279}, "sites": [["Hf", "1a", 0, 0, 0], ["Zn", "1b", 0.5, 0.5, 0.5]], "relaxed_in": "r²SCAN", "before_relaxation": {"source": "a calculated one from the Materials Project", "space_group": "Pm-3m", "cell": {"a": 3.275}, "sites": [["Hf", "1a", 0, 0, 0], ["Zn", "1b", 0.5, 0.5, 0.5]]}}, "notes_on_the_results": {"notes": ["Another structure of this formula, one built by analogy with a form of HfBe, in space group Cmcm, lies 15 meV per atom above the crystal.", "No lower state came from starting with parallel or opposed spins.", "Its electrons could fill whole bands, but these overlap the next by at least 0.87 eV."]}, "run_times": {"relaxation_and_ground_state": ["r²SCAN single point, 9 runs: from 3 s (2 atoms, 1,458 k-points, spin-polarised, light settings) to 10 s (4 atoms, 1,024 k-points, spin-polarised, light settings) on 4 vCPUs, summing to 54 s.", "r²SCAN relaxation, 2 runs (2 atoms, 4 steps): 5 s (2,916 k-points) and 18 s (5,488 k-points) on 4 vCPUs (AMD EPYC).", "r²SCAN single point with band energies (2 atoms, 1,372 k-points, bands at 204 k-points): 6 s on 4 vCPUs (Intel Xeon Platinum 8488C).", "r²SCAN single point with density of states (2 atoms, 4,000 k-points): 6 s on 4 vCPUs (Intel Xeon 6975P-C).", "r²SCAN+SOC single point with density of states (2 atoms, 4,000 k-points): 12 s on 4 vCPUs (Intel Xeon 6975P-C).", "Together these used 6.7 vCPU-minutes."]}}